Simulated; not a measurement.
{"formula": "Mg2CdZn2S5", "space_group": "I-4m2", "property": "Seebeck coefficient against doping and temperature", "of": {"carriers": "holes"}, "method": {"name": "Boltzmann equation at a constant relaxation time, on HSE06's bands with spin–orbit coupling, as our own script fitted them to its levels and r²SCAN's", "program": "The DFT code and BoltzTraP2 26.3.1", "known_error": "In our only tests with gaps over 1 eV in r²SCAN, on three oxides and TiCoSb, whose gaps reach 2.2 eV, it fell short of all 14 measured coefficients, typically by a third. Our checks add no k-points between the lines that a note describes, so a value can occasionally be off by several times what they show, above all where many bands cross near an edge, as in a supercell."}, "notes": ["Each mass is that of one parabolic band with as many holes and the same conductivity or Seebeck coefficient.", "The values without an axis are for grains of all orientations side by side.", "While one sign of carrier conducts, the coefficient depends on how the relaxation time changes with energy, and not on its length. The second set of values has scattering in proportion to the density of states, which in doped crystals missed measurements by more, nearly always falling short, and sometimes had the wrong sign.", "Doping only moves the Fermi level in the static crystal's bands, which is crude at 10²¹ per cm³. Phonon drag and polarons are left out, and whether the crystal can be so doped or so heated isn't calculated.", "The remaining notes are on the crystal's structure and ground state.", "The gap in r²SCAN is typically 20 to 30% too narrow, by our tests."], "caution": "Some of these results are doubtful; see the notes after them.", "values": {"net_doping_per_cm3": [1e+18, 1e+19, 1e+20, 1e+21], "seebeck_coefficient_microvolt_per_K": {"300 K": [635, 437, 243, 77], "600 K": [719, 521, 324, 145], "900 K": [774, 576, 378, 192]}, "seebeck_coefficient_with_scattering_by_density_of_states_microvolt_per_K": {"300 K": [542, 348, 182, 59], "600 K": [668, 470, 277, 107], "900 K": [724, 526, 330, 147]}, "seebeck_coefficient_by_axis_microvolt_per_K": {"a": {"300 K": [637, 439, 247, 87], "600 K": [729, 530, 334, 154], "900 K": [784, 586, 388, 200]}, "c": {"300 K": [628, 430, 233, 42], "600 K": [686, 488, 290, 101], "900 K": [730, 532, 334, 147]}}, "conductivity_over_relaxation_time_1e18_per_ohm_m_s": {"300 K": [0.02, 0.2, 1.9, 16], "600 K": [0.017, 0.17, 1.7, 15], "900 K": [0.016, 0.16, 1.6, 15]}, "conductivity_over_relaxation_time_by_axis_1e18_per_ohm_m_s": {"a": {"300 K": [0.022, 0.22, 2.1, 18], "600 K": [0.02, 0.2, 1.9, 19], "900 K": [0.019, 0.19, 1.9, 19]}, "c": {"300 K": [0.016, 0.16, 1.5, 10], "600 K": [0.011, 0.11, 1.1, 8.4], "900 K": [0.0089, 0.088, 0.87, 7.1]}}, "fermi_level_below_the_valence_band_top_eV": {"300 K": [-0.12, -0.05, 0.01, 0.12], "600 K": [-0.3, -0.18, -0.06, 0.1], "900 K": [-0.5, -0.32, -0.14, 0.07]}, "conductivity_mass_in_electron_masses": {"300 K": [1.4, 1.4, 1.5, 1.8], "600 K": [1.7, 1.7, 1.7, 1.8], "900 K": [1.8, 1.8, 1.8, 1.9]}, "seebeck_mass_in_electron_masses": {"300 K": [3.0, 3.0, 3.0, 2.7], "600 K": [2.9, 2.9, 2.9, 2.9], "900 K": [2.9, 2.9, 2.9, 3.0]}, "highest_power_factor_over_relaxation_time_1e10_W_per_m_K2_s": {"300 K": 13, "600 K": 32, "900 K": 55}, "doping_at_that_power_factor_per_cm3": {"300 K": 3e+20, "600 K": 1e+21, "900 K": 1e+21}, "seebeck_coefficient_at_that_power_factor_microvolt_per_K": {"300 K": 169, "600 K": 145, "900 K": 192}, "gap_of_these_bands_eV": 3.36}, "structure": {"cell": {"a": 3.943, "c": 28.148}, "sites": [["Mg", "4e", 0, 0, 0.3931], ["Cd", "2a", 0, 0, 0], ["Zn", "4e", 0, 0, 0.2041], ["S", "2c", 0, 0.5, 0.25], ["S", "4f", 0, 0.5, 0.0562], ["S", "4f", 0, 0.5, 0.6581]], "relaxed_in": "r²SCAN", "starting_structure": "a calculated one, made by putting other elements into a structure from the Materials Project or the Crystallography Open Database and relaxing it with the learned potential PET-OMat"}, "ground_state": {"method": "r²SCAN", "program": "dft", "energy_above_hull_meV_per_atom": 26, "magnetic_order": "none"}, "notes_on_the_results": {"notes": ["The bands are r²SCAN's, corrected by a fit to HSE06's own levels at 37 k-points. Near the edges the fit misses a point that is left out of it by about 3 meV, on average.", "The bands have a gap of 3.36 eV, against a gap of 2.79 eV in r²SCAN with spin–orbit coupling.", "The sums count the calculated bands' states within 1.2 eV of the band edges, with BoltzTraP2's limit on the Fermi function's argument (fd._FD_XMAX) set to 60. For the second set, our script finds the mean squared velocity at each energy in bins of 0.005 meV, on up to eight randomly shifted k-meshes.", "BoltzTraP2 interpolated the bands from 476 k-points that symmetry leaves distinct, and misses further points near the edges by about 1 meV. The crystal's lattice planes lie up to 14.1 Å apart, so each k-point near a band edge was put on a line of 16 across the zone, at right angles to those planes. As a check, the sums were repeated with lines of half as many, and with a Fourier series that is smoother from one line to the next, each time with other random shifts. That changes the given tables of Seebeck coefficients and conductivities by 2% or less, with a coefficient's size taken as at least 86 μV/K and at most 500.", "The highest power factor is sought among the dopings of 10¹⁷ to 10²¹ per cm³ that give the coefficient the carriers' own sign, and leave the Fermi level within 0.5 eV of the gap. At 600 and 900 K it is still rising at one of those limits."]}, "run_times": {"this_property": ["r²SCAN+SOC single point with band energies, 7 runs (10 atoms, 49 k-points): from 13 s (bands at 17 k-points) to 69 s (bands at 117 k-points) on 16 vCPUs, summing to 4.8 min.", "r²SCAN+SOC single point with band energies (10 atoms, 49 k-points, bands at 6 k-points): 24 s on 4 vCPUs (AMD EPYC).", "Gaussian-process model of a hybrid's correction to the bands, 3 runs: 1 s each on 4 vCPUs (AMD EPYC), summing to 3 s.", "HSE06+SOC single point with band energies, 2 runs (10 atoms, 25 k-points, light settings): 2.8 min (bands at 13 k-points) and 3.4 min (bands at 18 k-points) on 16 vCPUs (AMD EPYC).", "BoltzTraP2, band interpolation and Boltzmann transport, 3 runs (10 atoms, 22 bands): from 16 s (258 irreducible k-points) to 28 s (476 irreducible k-points) on 4 vCPUs (AMD EPYC), summing to 67 s.", "Together these used 3.0 vCPU-hours."]}}